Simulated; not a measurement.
{"step": "CF2O* → CF2* + O*", "face": "Ru(0001)", "about": "Part of a network of reactions for the thermal atomic layer deposition of Ru on itself. The slab was cut from the crystal at rev-vdW-DF2's lattice (a = 2.711, c = 4.276 Å), and is 6.4 Å thick, with its lowest 50% of atoms held. In rev-vdW-DF2's tests of this slab with Cl, CO and an adatom, a finer k-mesh than the energies' moved an energy of adsorption by up to 0.01 eV (0.5%), a wider cell (where the site was the same) by 0.01 eV (0.6%), and more held layers by 0.07 eV (3.3%), where the percentages are of those energies' mean size.", "method": "Plane-wave PAW DFT in our DFT code. rev-vdW-DF2 made the structures and vibrations, from starts that learned potentials proposed, and r²SCAN+rVV10, optB88-vdW and RPBE are single points on those structures. optB88-vdW is close kin to rev-vdW-DF2, so their agreement shows little, and RPBE has no dispersion, so it binds large fragments too weakly. A star marks what is adsorbed. Each fragment is alone in its cell on a clean face, where a film that grows is crowded and rough. Energies are electronic, with no zero-point energy unless they say so. The slab is Ru64, with its lowest 32 atoms held, in a cell of 1.02 nm² by 22.5 Å, with a dipole correction. Its k-mesh is 2×2 shifted for structures and 3×3 shifted for energies, which are extrapolated from a Gaussian smearing of 0.2 eV. Each energy had a search for lower electronic states. rev-vdW-DF2's also tested for a magnet, and the other methods have spin only where it found one. Wavenumbers are with the slab held still, so by the reduced mass the stretch of a bond to one of its atoms is too low, by up to about half where that atom is much the lighter. Reactants and products are each at their lowest found, and apart, from runs that aren't among those timed here. Free molecules and solids were relaxed in rev-vdW-DF2 too, in cells and meshes of their own, and each method has one cutoff for them and the slab. Atoms count as bonded within 1.22 times the sum of their covalent radii plus 0.1 Å, and hollows of different stacking aren't told apart.", "search": "The learned potential PET-MAD began 18 scans and 40 guesses with the bonds half made, and refined the lowest, which it also tried at 24 other places. Another learned potential climbed from 32 copies of the lowest tops. DFT tried 3 of the lowest paths, and a lower one may exist. Moves between sites and conformers are taken to be faster than the step. One calculator jumped between all these structures, which is the likely cause of any warning on its trajectory's energy.", "known_errors": ["Against 15 barriers of small molecules on Ru, Rh, Ir and NiAl, derived from measurements (three are those of functionals that match molecular beams, one of them RPBE), the mean absolute error was 0.41 eV (46% of the mean size) in rev-vdW-DF2, 0.50 (55%) in r²SCAN+rVV10, 0.35 (39%) in optB88-vdW and 0.16 (18%) in RPBE. On average rev-vdW-DF2 put the 7 from the gas 0.56 eV (77%) too low, the 5 splittings on the surface 0.29 eV (31%) too low and the 3 recombinations 0.28 eV (22%) too high. In rev-vdW-DF2, 29 differences between them of over 0.2 eV (0.87 on average) were 58% off, and 86% had the right sign. So rev-vdW-DF2 missed our pass mark (0.2 eV and 25%, with differences under 50% off and 85% right in sign). RPBE met it. Trends between faces are barely tested. No measured case had a halogen, a precursor or a large ligand, or was on Mo or a silicide.", "A random 162 steps were searched again on PET-MAD alone, about three times as hard and from another seed. In rev-vdW-DF2 its top was over 0.1 eV lower (about 14% of a typical barrier) in 24, and that much higher in 11. Only 10 of the lower ones were converged saddles that lead to the products, and those were at most 0.5 eV lower.", "As a test of the program alone, VASP made r²SCAN+rVV10 single points on the same structures for 1099 steps of smaller fragments without spin. Its barriers differed from our DFT code's by a mean 0.004 eV (0.6% of their mean size), and by at most 0.03."], "outcome": "The top is a saddle that was converged on DFT's forces, with a negative curvature along its mode. DFT relaxations from its two sides gave the structures before and after it. Those could stop at 0.05 eV/Å, so either may be a shelf and no true minimum.", "top_above_the_reactants_eV": {"rev-vdW-DF2": 0.73, "r²SCAN+rVV10": 0.8, "optB88-vdW": 0.72, "RPBE": 0.73, "range": "0.08 eV, 11% of their mean size (0.08 eV without RPBE)"}, "top_above_the_free_molecule_eV": {"rev-vdW-DF2": -0.15, "r²SCAN+rVV10": -0.32, "optB88-vdW": -0.19, "RPBE": 0.73, "range": "1.05 eV, 302% of their mean size (0.17 eV without RPBE)", "signs": "differ, but only by RPBE's"}, "reaction_energy_eV": {"rev-vdW-DF2": -0.56, "r²SCAN+rVV10": -0.62, "optB88-vdW": -0.55, "RPBE": -0.44, "range": "0.18 eV, 33% of their mean size (0.07 eV without RPBE)", "signs": "agree"}, "rates": {"about": "By transition-state theory, at kT/h over the highest in free energy of the top and the two sides, with no tunnelling, diffusion or count of equivalent paths. Where two fragments meet, a constant is per site, and is to be multiplied by both coverages. The adsorbate's atoms vibrate harmonically on a rigid slab, with imaginary modes and those under 50 cm⁻¹ raised to that, which understates the entropy of what is loosely bound.", "°C": [200, 300, 400], "forward": {"rev-vdW-DF2_zero_point_change_to_the_top_eV": -0.05, "rev-vdW-DF2_prefactor_over_the_top_at_300_°C_per_s": "1.1e+13", "log10_rate_constant_per_s": {"rev-vdW-DF2": [5.7, 7.1, 8.0], "r²SCAN+rVV10": [5.0, 6.4, 7.5], "optB88-vdW": [5.9, 7.2, 8.1], "RPBE": [5.8, 7.1, 8.0], "range": [0.9, 0.8, 0.6], "range_without_RPBE": [0.9, 0.8, 0.6]}}, "backward": {"rev-vdW-DF2_zero_point_change_to_the_top_eV": 0.0, "rev-vdW-DF2_prefactor_over_the_top_at_300_°C_per_s": "1.2e+13", "log10_rate_constant_per_s": {"rev-vdW-DF2": [-0.7, 1.7, 3.4], "r²SCAN+rVV10": [-2.1, 0.6, 2.5], "optB88-vdW": [-0.4, 1.9, 3.6], "RPBE": [0.6, 2.8, 4.4], "range": [2.7, 2.2, 1.9], "range_without_RPBE": [1.7, 1.3, 1.1]}}, "from_the_gas": {"about": "Of an ideal gas that is trapped at every collision, and then either leaves or takes this step, on 15 sites a nm².", "collisions_per_site_and_s_at_10_Pa": [9900.0, 9000.0, 8300.0], "log10_chance_per_collision": {"rev-vdW-DF2": [-2.3, -2.5, -2.7], "r²SCAN+rVV10": [-0.6, -1.1, -1.4], "optB88-vdW": [-1.9, -2.2, -2.3], "RPBE": [-11.7, -10.3, -9.3], "range": [11.1, 9.2, 7.9], "range_without_RPBE": [1.7, 1.4, 1.3]}}}, "in_rev-vdW-DF2": {"apart": {"CF2O*": "O to 2 Ru; C to 1 Ru", "CF2*": "C to 2 Ru", "O*": "O to 3 Ru"}, "along_the_path": {"before": {"eV_against_the_top_on_the_structures_mesh": -0.72, "parting_O1–C2_Å": 1.38, "bonded": "O to 2 Ru; C to 1 Ru"}, "top": {"eV_against_the_top_on_the_structures_mesh": 0.0, "parting_O1–C2_Å": 2.0, "bonded": "O to 2 Ru; C to 1 Ru"}, "after": {"eV_against_the_top_on_the_structures_mesh": -0.75, "parting_O1–C2_Å": 3.28, "bonded": "O to 3 Ru; C to 1 Ru"}}, "at_the_top": {"bonds_to_the_slab_Å": {"O1–Ru(s)": [2.01, 2.01], "C2–Ru(s)": [2.01]}, "own_bonds_Å": {"C2–F3": 1.33, "C2–F4": 1.33}, "bader_charge_e": -0.89, "bader_charges_e": {"O1": -0.81, "C2": 1.2, "F3": -0.64, "F4": -0.64}, "work_function_eV": {"clean": 5.3, "with_it": 5.43}, "d_band_centre_of_the_bonded_atoms_when_clean_eV": -1.46, "largest_move_of_a_slab_atom_Å": 0.09, "wavenumbers_cm-1": "419i 61 86 149 246 255 332 360 548 634 1068 1098", "structure_Å": "O1 0.00 0.00 1.54; C2 1.68 -0.97 2.02; F3 1.14 -1.89 2.82; F4 2.21 -0.04 2.82; Ru(s) -0.66 -1.19 0.06; Ru(s) 0.70 1.17 0.06; Ru(s) 2.13 -1.23 0.08"}}, "notes": ["No barrier was sought between the gas and its adsorbed state."], "run_times": ["a search for a fragment's poses with the learned potential PET-MAD (68 atoms): 452 s on 16 vCPUs (AMD EPYC).", "a search for a step's saddles with the learned potential PET-MAD (68 atoms): 466 s on 16 vCPUs (AMD EPYC).", "rev-vdW-DF2 search for a saddle and its ends in our DFT code, with the learned potential PET-MAD choosing the steps (68 atoms): 728 s on 16 vCPUs (AMD EPYC).", "rev-vdW-DF2 relaxation of a slab in our DFT code (64 atoms): 29 s on 16 vCPUs (AMD EPYC).", "rev-vdW-DF2 single point on a slab in our DFT code, with a search for lower electronic states, 3 runs (64 to 68 atoms): 16 to 323 s each on 16 vCPUs (AMD EPYC).", "r²SCAN+rVV10 single point on a slab in our DFT code, with a search for lower electronic states, 2 runs (64 to 68 atoms): 130 to 168 s each on 16 vCPUs (AMD EPYC).", "optB88-vdW single point on a slab in our DFT code, with a search for lower electronic states, 2 runs (64 to 68 atoms): 32 to 74 s each on 16 vCPUs (AMD EPYC).", "RPBE single point on a slab in our DFT code, with a search for lower electronic states, 2 runs (64 to 68 atoms): 24 to 91 s each on 16 vCPUs (AMD EPYC).", "searches for saddles and their ends with a learned potential, and not DFT (68 atoms): 13 s on one shared H100.", "rev-vdW-DF2 force constants of an adsorbate by finite differences in our DFT code (68 atoms): 469 s on 16 vCPUs (AMD EPYC)."]}